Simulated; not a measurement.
{"formula": "S2BrCl", "space_group": "P1", "property": "refractive index and optical absorption", "method": {"name": "r²SCAN+rVV10 by independent particles, moved to HSE06's gap, without excitons, local fields, phonons or spin–orbit coupling", "program": "dft", "known_error": "In our tests on three crystals of molecules or rare-gas atoms the refractive index was 6 to 9% too high, partly because their relaxed cells are denser than the measured ones."}, "notes": ["Local fields, which are strong in a molecule or a molecular ion, would lower the index most along its bonds, and can halve the birefringence.", "The onsets rest on HSE06's gap, which is too narrow in such crystals, and leave out excitons, which lower a real edge and so take back much of that error, or reverse it. In our two tests, that gap lay 0.3 and 0.4 eV above the measured edge of absorption.", "The remaining notes are on the crystal's structure and ground state.", "In a crystal of molecules, the gap in r²SCAN+rVV10 was typically 35 to 45% narrower than by G₀W₀ in our tests."], "caution": "The crystal's structure or ground state is in some doubt; see the notes after the results.", "values": {"refractive_index_at_long_wavelengths": 2.1, "electronic_permittivity": 4.43, "refractive_index_at_589_nm": 2.25, "refractive_index_at_589_nm_by_polarisation": {"nearly perpendicular to the bc plane": 1.99, "at 14° from c": 2.17, "at 13° from b": 2.55}, "birefringence_at_long_wavelengths": 0.44, "birefringence_at_589_nm": 0.563, "abbe_number": 8.6, "onset_of_direct_absorption_at_1_per_μm_eV": 2.98, "onset_above_band_gap_eV": 0.01, "onset_of_direct_absorption_at_10_per_μm_eV": 3.34, "direct_absorption_at_589_nm_per_μm": 0, "efficiency_of_an_ideal_solar_cell_0.5_μm_thick_by_direct_absorption_percent": 4.8}, "structure": {"cell": {"a": 4.081, "b": 7.398, "c": 7.911, "alpha": 89.05, "beta": 83.23, "gamma": 89.24}, "sites": [["S", "1a", 0, 0, 0], ["S", "1a", 0.149, 0.5501, 0.6596], ["S", "1a", 0.4522, 0.6855, 0.5013], ["S", "1a", 0.6876, 0.1467, 0.1416], ["Br", "1a", 0.5544, 0.9564, 0.6102], ["Br", "1a", 0.9427, 0.3134, 0.3288], ["Cl", "1a", 0.0527, 0.7476, 0.1168], ["Cl", "1a", 0.4045, 0.3913, 0.8272]], "relaxed_in": "r²SCAN+rVV10", "starting_structure": "a calculated one from the Alexandria database"}, "ground_state": {"method": "r²SCAN+rVV10", "program": "dft", "energy_above_hull_meV_per_atom": 25, "magnetic_order": "none"}, "notes_on_the_results": {"notes": ["Every transition is moved up by 0.81 eV, which makes the least direct gap 2.97 eV, as in HSE06. That is also its band gap.", "The transition across r²SCAN+rVV10's least direct gap, at Γ, is weak: its Kane energy 2|p|²/m is 0.27 eV, as a mean over polarisations. No transition at that point up to 3.0 eV higher has a mean Kane energy of 1 eV.", "Some polarisation reaches 1 per μm at 2.97 eV, and at 3.06 eV all of them do, a spread of 0.09 eV. The first polarisation lies at 26° from c and the last at 17° from a, 77° apart.", "Up to 10 eV, the mean ε₂, smoothed by 0.1 eV, has peaks of 5.9 at 4.3 eV, 3.4 at 6.6 eV, 2.8 at 7.8 eV and 5.0 at 9.8 eV.", "Sunlight (AM1.5G) offers 2.0 mA/cm² above the band gap of 2.97 eV, of which a film 500 nm thick on a mirror, with no reflection at its front, absorbs 2.0. With only the radiative loss of a perfect absorber with that gap, a film's efficiency would be 4.8%.", "The remaining notes are on the crystal's structure and ground state.", "The crystal's relaxation moved far from the starting structure."]}, "run_times": {"this_property": ["HSE06 single point with band energies (8 atoms, 54 k-points, bands at 7 k-points): 16 s on 16 vCPUs (Intel Xeon).", "r²SCAN+rVV10 single point with independent-particle optics (8 atoms, 72 k-points, 36-point k-mesh for the optics, 69 bands, k·p interpolation between the k-points): 38 s on 4 vCPUs (Intel Xeon).", "r²SCAN+rVV10 single point with independent-particle optics (8 atoms, 72 k-points, 1 k-point for the optics, 16 empty bands): 39 s on 4 vCPUs (Intel Xeon).", "Together these used 9.4 vCPU-minutes."]}}